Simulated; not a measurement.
{"series": "an adatom's exchange into the top layer, as the top layers change (dopant: Ga; crystal: Si; face: (001)-2×1; cover: none)", "what_changes": "the top layers", "about": "These values are gathered from the members' own records, and the series may have further members that aren't given here. A pair of members is compared in the methods that have both. The methods disagree on it if two put it in opposite orders, each by more than any stated margin, and it's otherwise too close to tell if one is within that margin. Signs are counted likewise. A percentage is null where the mean size is within the margin. Agreement between methods doesn't show that they're right.", "quantities": [{"quantity": "the barrier from the lowest earlier minimum on the surface to the saddle, in eV"}, {"quantity": "the largest rise on the whole way from the reactants to the products, any desorption included, in eV"}, {"quantity": "the reaction energy, in eV", "methods_and_checks": ["Plane-wave PAW DFT on slabs in the DFT code, with no zero-point terms. A learned potential proposed the structures, r²SCAN+rVV10 converged them, and any other method is a single point on those. This sort of step hasn't been checked against measurements. Where 17 of our saddles' energies from the gas were set against experiments, mostly for small molecules on silicon and metals, r²SCAN+rVV10 was off by 0.38 eV on average (70% of their mean size), and too low in 16. On the same structures the error was 0.30 eV (55%) in rev-vdW-DF2, 0.28 eV (51%) in RPBE. RPBE has no dispersion term, so can put a state that dispersion binds, as it does a large adsorbed molecule, far too high. The methods' agreement is therefore also counted without it."], "members": [{"member": "the crystal's own", "note": "Its own record lists a doubt. In one of its states a bare dimer is flat, and the methods disagree on what that costs. ", "r²SCAN+rVV10": 0.05, "HSE06-D3(BJ)": 0.11, "rev-vdW-DF2": 0.25, "RPBE": 0.31}, {"member": "with its top layer of As", "r²SCAN+rVV10": 0.28, "HSE06-D3(BJ)": 0.31, "rev-vdW-DF2": 0.44, "RPBE": 0.36}, {"member": "with its top layer of Ge", "r²SCAN+rVV10": 0.01, "HSE06-D3(BJ)": 0.15, "rev-vdW-DF2": 0.14, "RPBE": 0.11}, {"member": "with its top layer of Sb", "note": "Its own record lists a doubt. ", "r²SCAN+rVV10": 0.02, "HSE06-D3(BJ)": 0.18, "rev-vdW-DF2": 0.2, "RPBE": 0.05}], "agreement": {"margin": 0.03, "all methods but RPBE": {"on_each_member's_sign": {"agree": 2, "disagree": 0, "too_close_to_tell": 2}, "on_each_pair's_order": {"agree": 3, "disagree": 2, "too_close_to_tell": 1}}, "all methods": {"on_each_member's_sign": {"agree": 2, "disagree": 0, "too_close_to_tell": 2}, "on_each_pair's_order": {"agree": 3, "disagree": 3}}, "HSE06-D3(BJ) against r²SCAN+rVV10": {"on_each_member's_sign": {"agree": 2, "disagree": 0, "too_close_to_tell": 2}, "on_each_pair's_order": {"agree": 3, "disagree": 1, "too_close_to_tell": 2}, "mean_difference": 0.0975, "mean_absolute_difference_as_percent_of_the_mean_size": 108.3, "mean_absolute_difference_in_changes_between_members_as_percent_of_their_mean_size": 56.0}, "rev-vdW-DF2 against r²SCAN+rVV10": {"on_each_member's_sign": {"agree": 2, "disagree": 0, "too_close_to_tell": 2}, "on_each_pair's_order": {"agree": 4, "disagree": 0, "too_close_to_tell": 2}, "mean_difference": 0.168, "mean_absolute_difference_as_percent_of_the_mean_size": 186.1, "mean_absolute_difference_in_changes_between_members_as_percent_of_their_mean_size": 27.4}, "RPBE against r²SCAN+rVV10": {"on_each_member's_sign": {"agree": 2, "disagree": 0, "too_close_to_tell": 2}, "on_each_pair's_order": {"agree": 4, "disagree": 0, "too_close_to_tell": 2}, "mean_difference": 0.117, "mean_absolute_difference_as_percent_of_the_mean_size": 130.6, "mean_absolute_difference_in_changes_between_members_as_percent_of_their_mean_size": 84.5}}}]}